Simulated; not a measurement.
{"material": "amorphous SiO₂/largely crystalline HfO₂ with an oxide layer of 75% Ho and 25% Ba", "family": "dipole layers between amorphous silica and largely crystalline hafnia", "design": {"dopant": "Ba", "codopant": "Ho", "share": 75}, "added_cations_1e14_per_cm2": {"Ba": 1.81, "Ho": 5.44}, "method": "Learned potentials made this structure. NEP89 quenched the two films, and PET-MAD relaxed them, and then, with every mass set to 25 u, melted the middle of the stack at 5000 K, held it at 3200 K for 4.5 ps, cooled it to 1400 K in 9 ps and then to 100 K, and relaxed it. r²SCAN in our DFT code at 500 eV (PAW, Γ point, dipole correction) then relaxed it for up to 12 steps, towards 0.12 eV/Å. Atoms tagged 0 stayed where the potentials put them, and those tagged 2 moved as one body. The undoped stacks' and crystalline oxides' values were calculated beforehand in our DFT code, with the same PAW files. A threshold shift is the vacuum step of a blank, which is the same stack with a layer of HfO₂, less this stack's. The learned potential is poor for open 4f shells, so it melted Y in place of Ho, and only the DFT relaxation tells the two apart. There Ho is trivalent, with its 4f electrons held in the core, so their levels are left out of the gap.", "check_against_measurements": "This method missed its check: for six elements, differences between mean shifts were 0.32 V off, where 0.25 was allowed and predicting no change gives 0.44. That supports a large change's direction, and not its size. The other quantities are unchecked. No measured shift was compared for Ba. No measured shift was compared for Ho.", "limits": "There is no silicon channel, gate metal or fixed charge, and the layer was put at the interface by hand. The potentials have no explicit long-range electrostatics. PET-MAD's energies favour large dipoles more than r²SCAN's do, so it probably exaggerates differences between layers. The slab's free faces can set its gap. The melt's height is fixed by an assumed volume for each oxide, which the added thickness mostly repeats.", "note": "This is one small glass. Its step scatters from glass to glass by 0.6 to 1.2 V, depending on the layer, so only the mean of many is a prediction. A state's shares are as our DFT code divides it among the atoms, and another division would give other shares.", "caution": "Some of these results are doubtful; see the notes after them.", "zero_of_the_shifts": "The blank only adds HfO₂ to HfO₂, which should shift nothing, yet its vacuum step lies 0.26 ± 0.05 V from that of the stack with no layer, for an unknown cause. So the zero of these shifts is unsure by about that much, and those from the blank were mostly more negative than the measured ones.", "threshold_shift_of_all_cells_V": {"mean": -0.553, "standard_error": 0.078, "cells": 128, "mean_from_the_stack_with_no_layer": -0.289}, "r2SCAN": {"vacuum_step_hafnia_less_silica_eV": -1.339, "slab_gap_eV": 3.994, "highest_filled_state_shares": {"Si": 0.0, "O": 0.95, "Hf": 0.03, "Ba": 0.0, "Ho": 0.01}, "lowest_empty_state_shares": {"Si": 0.0, "O": 0.4, "Hf": 0.6, "Ba": 0.0, "Ho": 0.0}, "threshold_shift_V": -0.266, "largest_force_left_eV_per_angstrom": 0.112, "dopants": {"Ba": {"effective_coordination_number": 6.5, "oxygen_bond_angstrom": 2.743, "share_of_its_oxygens_on_Si": 0.69, "share_of_its_oxygens_on_Hf": 0.5}, "Ho": {"effective_coordination_number": 4.9, "oxygen_bond_angstrom": 2.229, "share_of_its_oxygens_on_Si": 0.46, "share_of_its_oxygens_on_Hf": 0.58}}, "Si_O_Si_bridges": 40, "oxygens_on_one_Si": 16, "O_O_bonds": 0}, "structure_from_the_learned_potentials": {"cell_angstrom": [10.5, 10.5, 30.0], "elements": "Si Si O O Si O O Si O Si Si Si O O O O Si Si O O O O Si O O O O O Si O Si O O O O O Si O Si O Si O O O O O O O O O Si O Si Si Si Si O Si O O O O O Si Si O O O O O O Si O Hf O Hf O O O O O O O O O Hf O Hf Hf O O O O O O Hf Hf O Hf Hf O O O O O O Hf Hf O Hf Hf Hf O O Hf O Hf O O Hf O Hf O O Hf Hf O Hf O O O O O O Hf O O O O Hf O Hf O O Ba Ho O Ho O O O O O Ho O Ho O O Ba O Ho O Ho", "tags": "0110000100011010001011010101101001010110101110000001011100011110110101012221211111212112122112121111211222211121222122222222121122211122112211111111111111111111111", "positions_angstrom": [[4.136, 7.156, 6.657], [0.528, 10.075, 15.645], [7.746, 3.232, 11.737], [8.192, 3.64, 8.975], [0.783, 10.255, 6.309], [3.46, 0.611, 9.341], [5.888, 6.121, 8.875], [2.755, 6.648, 11.124], [10.328, 5.417, 8.254], [1.398, 2.364, 6.802], [1.23, 7.497, 6.228], [5.144, 5.31, 14.328], [7.758, 8.046, 11.482], [1.045, 3.868, 6.378], [1.873, 3.706, 9.558], [9.166, 0.664, 9.174], [3.33, 0.616, 7.733], [4.938, 7.411, 9.272], [2.289, 7.201, 12.515], [4.761, 0.127, 7.194], [6.128, 10.342, 12.151], [5.43, 5.666, 15.897], [5.347, 4.935, 7.853], [8.911, 0.3, 12.49], [4.253, 4.158, 8.762], [6.273, 4.175, 13.851], [7.31, 9.97, 7.41], [1.479, 6.553, 10.091], [8.932, 6.96, 11.214], [4.71, 5.647, 6.538], [8.619, 3.885, 10.502], [0.608, 2.029, 8.183], [0.932, 1.259, 5.673], [1.448, 1.42, 10.741], [3.703, 7.352, 8.216], [3.391, 5.137, 11.152], [5.804, 9.42, 7.478], [3.474, 0.329, 12.078], [7.711, 3.587, 13.343], [8.168, 1.87, 7.028], [0.775, 2.529, 9.738], [9.794, 10.191, 6.905], [5.176, 6.673, 13.483], [7.724, 10.078, 14.814], [8.892, 4.632, 13.773], [0.265, 6.257, 5.784], [1.03, 7.616, 7.857], [5.348, 8.243, 6.41], [2.071, 10.156, 7.327], [5.714, 8.797, 8.982], [7.937, 3.423, 7.402], [10.069, 3.185, 10.581], [8.584, 0.428, 7.652], [3.066, 1.188, 10.786], [3.37, 3.944, 10.094], [9.431, 6.244, 14.01], [6.418, 3.913, 7.225], [10.377, 4.962, 6.691], [2.784, 7.264, 5.8], [4.141, 7.482, 10.665], [9.878, 6.784, 12.521], [7.927, 2.171, 14.188], [3.823, 2.624, 10.933], [0.256, 6.779, 9.022], [8.671, 0.673, 14.014], [8.078, 7.058, 14.404], [2.973, 2.084, 7.104], [9.615, 7.569, 9.844], [0.846, 8.879, 5.458], [8.497, 5.466, 10.784], [8.918, 4.305, 6.447], [4.804, 0.156, 13.07], [3.588, 0.292, 24.478], [10.208, 7.29, 23.015], [6.074, 2.041, 22.715], [8.742, 5.486, 20.369], [6.071, 5.54, 22.722], [7.042, 5.756, 19.241], [1.74, 9.498, 14.801], [7.536, 0.321, 20.809], [3.602, 4.777, 14.476], [10.036, 8.926, 16.265], [0.822, 9.038, 22.722], [9.792, 5.433, 18.606], [0.82, 5.541, 22.728], [8.036, 9.362, 16.774], [7.618, 3.748, 20.617], [2.295, 2.041, 24.107], [3.611, 4.911, 16.653], [8.836, 3.789, 24.483], [8.797, 2.046, 22.519], [10.295, 2.199, 18.907], [4.877, 1.932, 18.911], [3.55, 2.047, 22.523], [2.229, 0.634, 19.825], [10.207, 3.79, 23.012], [3.563, 1.982, 20.411], [3.857, 2.917, 16.42], [0.753, 4.032, 18.989], [8.774, 2.026, 20.382], [6.072, 9.039, 22.72], [1.074, 0.538, 16.854], [10.092, 3.926, 20.858], [3.548, 9.038, 22.526], [3.586, 3.79, 24.481], [8.794, 5.539, 22.526], [2.294, 5.539, 24.112], [0.575, 0.171, 18.738], [4.501, 7.16, 20.652], [8.729, 9.167, 20.454], [2.293, 9.039, 24.11], [6.116, 0.208, 19.324], [8.836, 0.293, 24.473], [8.835, 7.29, 24.485], [7.542, 9.038, 24.108], [9.571, 7.322, 20.837], [10.21, 0.29, 23.006], [6.395, 3.789, 24.533], [3.545, 5.539, 22.525], [7.544, 2.041, 24.103], [3.585, 7.289, 24.48], [4.96, 0.291, 23.008], [6.397, 0.292, 24.533], [1.145, 3.788, 24.539], [3.434, 5.401, 20.345], [7.542, 5.539, 24.11], [10.102, 0.244, 20.814], [6.192, 3.653, 19.146], [1.147, 0.291, 24.533], [1.145, 7.292, 24.542], [6.394, 7.291, 24.535], [1.323, 8.799, 18.825], [4.696, 0.252, 20.892], [2.336, 3.561, 20.143], [4.957, 3.79, 23.008], [8.796, 9.036, 22.525], [4.795, 3.784, 20.843], [1.812, 6.037, 19.489], [0.822, 2.042, 22.72], [4.957, 7.288, 23.009], [6.938, 8.585, 19.803], [5.74, 7.359, 18.792], [10.444, 6.222, 15.247], [1.645, 4.495, 17.264], [2.348, 2.314, 14.546], [5.721, 1.908, 16.114], [6.566, 0.137, 17.268], [6.607, 8.31, 13.417], [6.547, 3.556, 17.21], [4.648, 9.286, 13.945], [10.108, 0.69, 14.795], [9.084, 9.85, 18.521], [4.679, 9.094, 18.696], [0.944, 6.933, 17.406], [4.515, 5.351, 18.568], [3.05, 7.79, 14.36], [7.349, 1.919, 19.011], [6.994, 7.783, 17.197], [7.994, 5.418, 16.551], [4.813, 1.396, 14.103], [3.118, 9.053, 20.177], [2.805, 6.839, 16.401], [7.92, 10.212, 10.787]]}, "structure_after_r2SCAN": {"cell_angstrom": [10.5, 10.5, 30.0], "elements": "Si Si O O Si O O Si O Si Si Si O O O O Si Si O O O O Si O O O O O Si O Si O O O O O Si O Si O Si O O O O O O O O O Si O Si Si Si Si O Si O O O O O Si Si O O O O O O Si O Hf O Hf O O O O O O O O O Hf O Hf Hf O O O O O O Hf Hf O Hf Hf O O O O O O Hf Hf O Hf Hf Hf O O Hf O Hf O O Hf O Hf O O Hf Hf O Hf O O O O O O Hf O O O O Hf O Hf O O Ba Ho O Ho O O O O O Ho O Ho O O Ba O Ho O Ho", "tags": "0110000100011010001011010101101001010110101110000001011100011110110101012221211111212112122112121111211222211121222122222222121122211122112211111111111111111111111", "positions_angstrom": [[4.136, 7.156, 6.657], [0.536, 9.956, 15.411], [7.689, 3.193, 11.629], [8.192, 3.64, 8.975], [0.783, 10.255, 6.309], [3.46, 0.611, 9.341], [5.888, 6.121, 8.875], [2.752, 6.634, 11.122], [10.328, 5.417, 8.254], [1.398, 2.364, 6.802], [1.23, 7.497, 6.228], [5.103, 5.193, 14.248], [7.688, 8.0, 11.386], [1.045, 3.868, 6.378], [1.88, 3.703, 9.546], [9.166, 0.664, 9.174], [3.33, 0.616, 7.733], [4.938, 7.411, 9.272], [2.281, 7.149, 12.523], [4.761, 0.127, 7.194], [6.084, 10.275, 12.024], [5.305, 5.508, 15.845], [5.347, 4.935, 7.853], [8.916, 0.277, 12.296], [4.253, 4.158, 8.762], [6.287, 4.148, 13.741], [7.31, 9.97, 7.41], [1.471, 6.55, 10.094], [8.904, 6.956, 11.163], [4.71, 5.647, 6.538], [8.622, 3.88, 10.482], [0.608, 2.029, 8.183], [0.932, 1.259, 5.673], [1.438, 1.43, 10.745], [3.703, 7.352, 8.216], [3.398, 5.132, 11.14], [5.804, 9.42, 7.478], [3.441, 0.296, 12.051], [7.689, 3.511, 13.23], [8.168, 1.87, 7.028], [0.772, 2.538, 9.734], [9.794, 10.191, 6.905], [5.108, 6.598, 13.466], [7.737, 9.938, 14.554], [8.839, 4.611, 13.612], [0.265, 6.257, 5.784], [1.03, 7.616, 7.857], [5.348, 8.243, 6.41], [2.071, 10.156, 7.327], [5.714, 8.797, 8.982], [7.937, 3.423, 7.402], [10.088, 3.22, 10.589], [8.584, 0.428, 7.652], [3.051, 1.183, 10.773], [3.373, 3.937, 10.09], [9.346, 6.208, 13.936], [6.418, 3.913, 7.225], [10.377, 4.962, 6.691], [2.784, 7.264, 5.8], [4.136, 7.484, 10.664], [9.826, 6.819, 12.489], [8.006, 2.111, 14.028], [3.814, 2.613, 10.934], [0.256, 6.779, 9.022], [8.673, 0.592, 13.836], [8.003, 7.033, 14.364], [2.973, 2.084, 7.104], [9.607, 7.578, 9.817], [0.846, 8.879, 5.458], [8.486, 5.459, 10.757], [8.918, 4.305, 6.447], [4.806, 0.089, 12.99], [3.458, -0.14, 24.155], [10.078, 6.858, 22.691], [5.944, 1.609, 22.391], [8.612, 5.066, 20.066], [5.941, 5.108, 22.398], [6.899, 5.315, 18.946], [1.784, 9.486, 14.549], [7.421, -0.112, 20.505], [3.613, 4.531, 14.304], [10.049, 8.779, 15.957], [0.692, 8.606, 22.399], [9.64, 5.016, 18.316], [0.69, 5.109, 22.404], [8.006, 8.986, 16.439], [7.503, 3.327, 20.33], [2.165, 1.609, 23.783], [3.427, 4.616, 16.415], [8.706, 3.357, 24.16], [8.667, 1.614, 22.196], [10.137, 1.799, 18.599], [4.715, 1.453, 18.518], [3.42, 1.615, 22.199], [2.094, 0.189, 19.598], [10.077, 3.358, 22.688], [3.437, 1.542, 20.071], [3.519, 2.626, 16.258], [0.611, 3.622, 18.67], [8.635, 1.598, 20.063], [5.942, 8.607, 22.396], [1.083, 0.321, 16.683], [9.982, 3.52, 20.54], [3.418, 8.606, 22.202], [3.456, 3.358, 24.158], [8.664, 5.107, 22.203], [2.164, 5.107, 23.788], [0.463, -0.24, 18.48], [4.38, 6.748, 20.348], [8.585, 8.724, 20.138], [2.163, 8.607, 23.786], [6.012, -0.275, 19.029], [8.706, -0.139, 24.15], [8.705, 6.858, 24.161], [7.413, 8.606, 23.784], [9.444, 6.894, 20.522], [10.081, -0.142, 22.683], [6.265, 3.357, 24.209], [3.415, 5.107, 22.201], [7.414, 1.609, 23.78], [3.455, 6.857, 24.156], [4.83, -0.141, 22.685], [6.267, -0.14, 24.209], [1.015, 3.356, 24.215], [3.29, 5.001, 20.049], [7.412, 5.107, 23.786], [9.969, -0.182, 20.5], [6.053, 3.272, 18.895], [1.018, -0.141, 24.209], [1.015, 6.86, 24.219], [6.264, 6.859, 24.212], [1.207, 8.404, 18.552], [4.574, -0.183, 20.561], [2.243, 3.133, 19.734], [4.827, 3.358, 22.684], [8.667, 8.604, 22.201], [4.669, 3.331, 20.524], [1.662, 5.658, 19.267], [0.693, 1.61, 22.396], [4.827, 6.856, 22.685], [6.78, 8.155, 19.514], [5.625, 6.926, 18.398], [10.324, 6.085, 15.184], [1.441, 4.278, 16.978], [2.245, 2.106, 14.174], [5.333, 1.485, 16.184], [6.476, -0.34, 17.001], [6.541, 8.212, 13.268], [6.312, 3.172, 16.936], [4.666, 9.221, 13.87], [10.121, 0.601, 14.604], [8.968, 9.43, 18.228], [4.536, 8.638, 18.348], [0.803, 6.578, 17.191], [4.372, 4.953, 18.305], [3.071, 7.746, 14.334], [7.171, 1.511, 18.73], [7.033, 7.394, 16.985], [7.886, 4.974, 16.303], [4.824, 1.312, 14.026], [3.02, 8.611, 19.868], [2.675, 6.598, 16.208], [7.864, 10.157, 10.684]]}, "notes_on_the_results": {"known_limit": "Where our DFT code holds a lanthanide's 4f shell in the core, it uses pslibrary's PAW files with an added f projector. That projector was set by agreement with VASP, so a repeat in VASP isn't wholly independent. "}, "run_times": ["melt and quench of 2 cells with the learned potential PET-MAD, 64 runs (163 atoms): 2,783 to 5,676 s each on 4 vCPUs (AMD EPYC, Intel Xeon).", "r²SCAN relaxation in our DFT code, 128 runs (163 atoms): 131 to 1,271 s each on 16 vCPUs (AMD EPYC, Intel Xeon).", "HSE06 single point in our DFT code, 4 runs (163 atoms): 660 to 1,453 s each on 16 vCPUs (Intel Xeon)."]}